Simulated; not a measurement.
{"formula": "Y2Cu4GaSi3", "space_group": "P-4m2", "property": "Bader charges", "method": {"name": "r²SCAN, with Bader's analysis of the density", "program": "our DFT code", "known_error": "In our tests on over 100 crystals, our DFT code's and VASP's mean charges of an element differed by 0.01 e in the median, and by about 0.3 e at most, in perchlorates, where our DFT code's match a calculation with all the electrons."}, "notes": ["Sites are numbered by element in the order of the structure's list, and are given only where an element's atoms differ by 0.05 e or more.", "A Bader charge is not an oxidation state: in a salt it's usually smaller, and in an alloy it also counts how the atoms share the space.", "Our own script averages the atoms' charges, and gives any maximum of the density on a bond between two like atoms of a non-metal or metalloid to those atoms.", "Electrons between the atoms, as in an electride, count as an atom's unless the density has a maximum there."], "values": {"mean_charges_e": {"Y": 1.72, "Cu": -0.53, "Ga": 0.02, "Si": -0.45}, "charges_of_unlike_sites_e": {"Cu1": -0.36, "Cu2": -0.36, "Cu3": -0.69, "Si1": -0.32, "Si2": -0.52}, "mean_basin_volumes_Å3": {"Y": 15.0, "Cu": 14.8, "Ga": 15.6, "Si": 17.7}}, "structure": {"cell": {"a": 3.958, "c": 10.09}, "sites": [["Y", "2g", 0, 0.5, 0.2428], ["Cu", "1a", 0, 0, 0], ["Cu", "1b", 0.5, 0.5, 0], ["Cu", "2g", 0, 0.5, 0.6389], ["Ga", "1c", 0.5, 0.5, 0.5], ["Si", "1d", 0, 0, 0.5], ["Si", "2g", 0, 0.5, 0.8686]], "relaxed_in": "r²SCAN", "starting_structure": "a calculated one from the Alexandria database"}, "ground_state": {"method": "r²SCAN", "program": "our DFT code", "energy_above_hull_meV_per_atom": 21, "magnetic_order": "none"}, "run_times": {"this_property": ["Our DFT code, r²SCAN single point with Bader charges (10 atoms, 588 k-points): 42 s on 4 vCPUs (AMD EPYC)."]}}